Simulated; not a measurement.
{"formula": "CaAgAlF6", "space_group": "P-31c", "property": "elastic stiffness", "method": {"name": "r²SCAN, from the stresses under strains of about 1% with the atoms relaxed, at 0 K", "program": "dft", "known_error": "In our tests of r²SCAN on semiconductors and insulators without moments, the bulk modulus was typically 6% from the measured one (167 crystals), and the shear modulus 4%, mostly too high (57)."}, "notes": ["The constants are the independent ones, in Voigt's notation, with x along a and y in the plane of a and b.", "The first three moduli are a polycrystal's, as Hill's means of Reuss's and Voigt's bounds, and they give the sound speeds and the Debye temperature. The hydrostatic bulk modulus is a single crystal's, in the limit of zero pressure. The minimum conductivity is Cahill's estimate of what vibrations alone would carry in the same solid fully disordered, at high temperature, and isn't the crystal's.", "An elastically stable crystal can still have unstable vibrations.", "The remaining notes are on the crystal's structure and ground state.", "r²SCAN puts Cu's and Ag's filled d levels too high, so such a compound's gap is typically 1 to 2 eV too narrow, and can close."], "values": {"bulk_modulus_GPa": 72.8, "shear_modulus_GPa": 28.8, "young_modulus_GPa": 76.3, "poisson_ratio": 0.33, "elastically_stable": true, "elastic_constants_GPa": {"C11": 132, "C12": 83.2, "C13": 55.1, "C33": 68.4, "C44": 42.2, "C15": 4.5}, "density_g_per_cm3": 4.0, "hydrostatic_bulk_modulus_GPa": 65.6, "bulk_modulus_bounds_GPa": [65.6, 79.9], "shear_modulus_bounds_GPa": [26.6, 31.0], "universal_anisotropy_index": 1.0, "bulk_over_shear_modulus": 2.53, "young_moduli_along_x_y_z_GPa": [69.2, 69.2, 40.2], "linear_compressibilities_along_x_y_z_per_TPa": [1.54, 1.54, 12.1], "longitudinal_sound_speed_km_per_s": 5.27, "transverse_sound_speed_km_per_s": 2.68, "mean_sound_speed_km_per_s": 3.01, "debye_temperature_K": 377, "minimum_lattice_thermal_conductivity_W_per_m_K": 1.1}, "structure": {"cell": {"a": 5.544, "c": 9.011}, "sites": [["Ag", "2c", "1/3", "2/3", 0.25], ["Ca", "2b", 0, 0, 0], ["Al", "2d", "2/3", "1/3", 0.25], ["F", "12i", 0.0812, 0.3861, 0.6327]], "relaxed_in": "r²SCAN", "starting_structure": "a calculated one from the Open Quantum Materials Database"}, "ground_state": {"method": "r²SCAN", "program": "dft", "energy_above_hull_meV_per_atom": 48, "magnetic_order": "none"}, "run_times": {"this_property": ["r²SCAN relaxation in a fixed cell for the elastic constants, 5 runs (18 atoms, 81 k-points): from 6 s (3 steps) to 15 s (5 steps) on 16 vCPUs (AMD EPYC), summing to 60 s."]}}